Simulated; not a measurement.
{"formula": "La6Sb2PTe3", "space_group": "C2/m", "property": "Mössbauer parameters", "of": {"nucleus": "121Sb"}, "method": {"name": "r²SCAN+rVV10", "program": "dft", "known_error": "In our tests its isomer shifts missed 16 measured ones by 0.5 mm/s on average, and its quadrupole couplings missed 83 measured ones of various elements, three of them Sb's, by 10% in the median."}, "notes": ["The parameters are for atoms at rest. Velocities are for the γ ray of 37.13 keV. The coupling is eQVzz, for the ground level's tabulated quadrupole moment Q of −543 mb (Stone, IAEA, INDC(NDS)-0833, 2021).", "The isomer shift is against InSb, from the density at the nucleus by a straight line that is fitted to the measured shifts of 16 sites. In our tests that line put InSb itself at +0.47 mm/s, and not at zero. How well it ranks similar crystals hasn't been tested.", "Spin–orbit coupling is left out, which can move the gradients at and beside Sb and Te. In our tests it moved some heavy elements' by next to nothing, and Bi's in Bi₂Se₃ by over half."], "values": {"sites": {"Sb": {"isomer_shift_mm_per_s": 1.18, "quadrupole_coupling_mm_per_s": -0.75, "Vzz_1e21_V_per_m2": 1.71, "asymmetry": 0.27, "Vzz_axis": "at 61° to its shortest bond (to La)"}}}, "structure": {"cell": {"a": 19.837, "b": 4.515, "c": 9.131, "beta": 103.81}, "sites": [["La", "4i", 0.1546, 0, 0.0813], ["La", "4i", 0.1675, 0, 0.5792], ["La", "4i", 0.5, 0, 0.2229], ["Sb", "4i", 0.3341, 0, 0.6672], ["P", "2a", 0, 0, 0], ["Te", "2c", 0, 0, 0.5], ["Te", "4i", 0.3297, 0, 0.1644]], "relaxed_in": "r²SCAN+rVV10", "starting_structure": "a calculated one from the Alexandria database"}, "ground_state": {"method": "r²SCAN+rVV10", "program": "dft", "energy_above_hull_meV_per_atom": 12, "magnetic_order": "none"}, "notes_on_the_results": {"notes": ["By Löwdin's projections, Sb's valence shell holds 1.51 s and 3.88 p electrons, of which the p orbital along the axis of Vzz holds 1.30 electrons, and the two across it 1.29 each on average. These counts move charge from anions to cations, so they compare only between sites with like neighbours, and to about 0.03 electron. In our tests an imbalance of under 0.2 electron followed the gradient poorly. In a few test crystals an s electron was worth about −19 mm/s of shift, and a p electron +1."]}, "run_times": {"this_property": ["r²SCAN+rVV10 single point with electric field gradients, 2 runs (12 atoms): 24 s (240 k-points) and 45 s (525 k-points) on 16 vCPUs.", "r²SCAN+rVV10 single point (12 atoms, 240 k-points): 32 s on 16 vCPUs (AMD EPYC).", "Together these used 27 vCPU-minutes."]}}